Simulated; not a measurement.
{"formula": "ZrFeSi", "space_group": "P4/nmm", "property": "relaxed structure and formation energy", "method": {"name": "r²SCAN", "program": "dft", "known_error": "On magnetic metals in our tests, it missed measured formation enthalpies by 0.08 eV per atom and volumes by 2% on average. Its competing phases and elements may have used any of our builds. Put on one zero, their energies agreed within 0.13 meV per atom in nine of ten, but about one magnetic run in fifty ended in another state."}, "notes": ["A learned potential took the relaxation's first steps, and DFT finished it. No distortion of lower symmetry was looked for, except any that an order of spins or orbitals brings, so the crystal may be unstable against one.", "The hull is built from a list of measured and predicted phases of these elements, in the same method. Most of those were relaxed by a learned potential and then loosely by DFT, which in a few left the potential's cell as it was.", "In our tests the cohesive energies of 22 transition metals missed by 0.4 eV per atom on average, and a compound carries its elements' errors in proportion.", "The states at the Fermi level are averaged over about 0.1 eV.", "The formation energy is relative to ω-Zr (lower in r²SCAN than its usual form), ferromagnetic bcc Fe and diamond Si.", "r²SCAN puts the magnetic metals Cr, Fe and Co too low in energy beside many of their compounds, so one that has been made can seem unstable, most of all where that element is among its competing phases. In our tests, the formation energies of CoSb, Co₂P, Zr₂Co, HfCo₂, FeGe, FeSi and Cr₃Si lay about 0.1 to 0.2 eV per atom above measured ones, but those of Pt's alloys with Cr or Fe (CrPt₃, FePt, FePt₃ and Fe₃Pt) lay about as far below.", "r²SCAN can give a metal moments that are too large, or that the real one lacks, and can choose the wrong order."], "structure": {"origin_choice": 2, "cell": {"a": 3.706, "c": 6.827}, "sites": [["Zr", "2c", 0.25, 0.25, 0.3485], ["Fe", "2a", 0.75, 0.25, 0], ["Si", "2c", 0.25, 0.25, 0.7639]], "relaxed_in": "r²SCAN", "before_relaxation": {"source": "a calculated one from the Alexandria database", "space_group": "P4/nmm", "origin_choice": 2, "cell": {"a": 3.833, "c": 6.294}, "sites": [["Zr", "2c", 0.25, 0.25, 0.318], ["Fe", "2a", 0.75, 0.25, 0], ["Si", "2c", 0.25, 0.25, 0.7899]]}}, "values": {"formation_energy_eV_per_atom": -0.7, "energy_above_hull_meV_per_atom": 5, "cohesive_energy_eV_per_atom": 5.71, "band_gap_eV": 0.0, "states_at_fermi_level_per_eV_per_atom": 0.47, "unenhanced_sommerfeld_coefficient_mJ_per_K2_per_mol_of_atoms": 1.1, "density_g_per_cm3": 6.2, "volume_Å3_per_atom": 15.63, "magnetic_order": "ferromagnetic", "kind_of_order_is_decided_in_this_method": true, "net_moment_μB_per_formula_unit": 2.38, "dimensions_of_bonding": 3, "is_polar": false, "nearest_neighbours_Å": {"Fe–Si": 2.46, "Zr–Si": 2.73}, "neighbours": {"Zr": "5 Si (4 at 2.73 and 1 at 2.84 Å), 4 Fe at 3.02 Å and 8 Zr (4 at 3.34 and 4 at 3.71 Å)", "Fe": "4 Si at 2.46 Å, 4 Fe at 2.62 Å and 4 Zr at 3.02 Å [cuboctahedron]", "Si": "4 Fe at 2.46 Å and 5 Zr (4 at 2.73 and 1 at 2.84 Å)"}, "shortest_distances_of_other_pairs_Å": {"Si–Si": 3.71}, "lowest_mixture_of_other_formulas": [{"formula": "Zr3Fe2Si3", "space_group": "Cmcm", "share_of_atoms": 0.889, "formation_energy_eV_per_atom": -0.747, "structure_is_from": "the Materials Project"}, {"formula": "Fe", "share_of_atoms": 0.111}], "energy_above_that_mixture_meV_per_atom": -36}, "notes_on_the_results": {"notes": ["The crystal lies 5 meV per atom above another structure of this formula, one from the Materials Project in space group Pnma. That structure has a formation energy of −0.705 eV per atom and 15.4 Å³ per atom, and is listed with 12 atoms in its primitive cell. On its own mesh of k-points, that structure's gap is zero in r²SCAN. The Materials Project or the COD lists a sample in that space group."]}, "run_times": {"relaxation_and_ground_state": ["The learned potential PET-OMat, first guess at the structure, which DFT may not use (6 atoms): 9 s on 4 vCPUs (Intel Xeon).", "r²SCAN single point, 36 runs: from 3 s (6 atoms, 384 k-points, light settings) to 45 s (6 atoms, 968 k-points, spin-polarised) on 4 vCPUs, summing to 9.4 min.", "r²SCAN single point, 5 runs (spin-polarised): from 6 s (12 atoms, 192 k-points, light settings) to 41 s (24 atoms, 96 k-points, light settings) on 16 vCPUs, summing to 97 s.", "r²SCAN relaxation (6 atoms, 392 k-points, 6 steps): 11 s on 4 vCPUs (AMD EPYC).", "r²SCAN relaxation, 8 runs (spin-polarised): from 7 s (6 atoms, 384 k-points, 2 steps) to 15 s (6 atoms, 384 k-points, 6 steps) on 16 vCPUs, summing to 1.7 min.", "r²SCAN single point with band energies (6 atoms, 968 k-points, bands at 234 k-points, spin-polarised): 11 s on 16 vCPUs (AMD EPYC).", "Together these used 95 vCPU-minutes."]}}